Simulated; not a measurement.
{"formula": "Y5ScRh6", "space_group": "Cmmm", "property": "plasma frequency and Fermi velocity", "method": {"name": "r²SCAN", "program": "The DFT code and BoltzTraP2 26.3.1", "known_error": "In our tests on 28 metals, its plasma frequencies missed the measured ones by 13% in the median and were mostly too high, most of all in the magnets Fe and FeSn, at 1.7 and 2.6 times the measured."}, "notes": ["BoltzTraP2 interpolated the bands from 15802 irreducible k-points. The sums over the Fermi surface are at 300 K, without spin–orbit coupling. The plasma frequency is Drude's, unscreened. All electrons are taken to have one mean free path λ, which isn't calculated. Correlations that make electrons heavier are left out."], "values": {"plasma_frequency_eV": 4.43, "rms_fermi_velocity_1e5_m_per_s": 5.83, "resistivity_times_mean_free_path_1e-16_ohm_m2": 15.8, "lowest_plasma_frequency_eV": 4.21, "highest_plasma_frequency_eV": 4.56, "resistivity_times_mean_free_path_along_best_axis_1e-16_ohm_m2": 15.1, "resistivity_times_mean_free_path_along_worst_axis_1e-16_ohm_m2": 17.0}, "structure": {"cell": {"a": 4.786, "b": 14.352, "c": 6.768}, "sites": [["Y", "2a", 0, 0, 0], ["Y", "4i", 0, 0.3335, 0], ["Y", "4j", 0, 0.3352, 0.5], ["Sc", "2d", 0, 0, 0.5], ["Rh", "4l", 0, 0.5, 0.2591], ["Rh", "8n", 0, 0.163, 0.2549]], "relaxed_in": "r²SCAN", "starting_structure": "a calculated one from the Alexandria database"}, "ground_state": {"method": "r²SCAN", "program": "dft", "energy_above_hull_meV_per_atom": 19, "magnetic_order": "none"}, "notes_on_the_results": {"notes": ["The plasma frequency is 4.56 eV along a, 4.51 along b and 4.21 along c, with a root mean square of 4.43. On their own k-mesh, these sums have 0.43 states per eV and atom at the Fermi level.", "The resistivity times λ is 15.1 × 10⁻¹⁶ Ω m² along a, 15.4 along b and 17.0 along c, with a harmonic mean of 15.8."]}, "run_times": {"this_property": ["r²SCAN single point with band energies, 38 runs (12 atoms, 192 k-points): from 10 s (bands at 70 k-points) to 47 s (bands at 988 k-points) on 16 vCPUs (AMD EPYC), summing to 21 min.", "BoltzTraP2, band interpolation and Boltzmann transport, 5 runs (12 atoms, 8 bands): from 8 s (430 irreducible k-points) to 58 s (2,620 irreducible k-points) on 4 vCPUs (AMD EPYC), summing to 99 s.", "BoltzTraP2, band interpolation and Boltzmann transport, 2 runs (12 atoms, 8 bands): 3.0 min (7,322 irreducible k-points) and 20 min (15,802 irreducible k-points) on 32 vCPUs (AMD EPYC).", "Together these used 18 vCPU-hours."]}}